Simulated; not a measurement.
{"formula": "CoTiO3", "space_group": "R-3", "property": "electric field gradients and quadrupole couplings", "method": {"name": "r²SCAN+U (U = 2.3 eV on Co and 1.4 eV on Ti)", "program": "dft", "known_error": "In our tests on 74 crystals, none a known magnet or with a U, 83 quadrupole couplings lay typically 10% from the measured ones, but small ones can be far off, and in four salts with nearly degenerate d orbitals Fe's Mössbauer splittings were mostly 1.6 to 3 times too large."}, "notes": ["The gradients are for atoms at rest. Vzz is the tensor's principal value of largest size. A coupling is the size of eQVzz/h, for the isotope's tabulated quadrupole moment Q (Stone, IAEA, INDC(NDS)-0833, 2021).", "The gradients are those of the magnetic state, whose order, uneven filling of the orbitals or slight distortion can give a site a gradient or an asymmetry that the structure's symmetry forbids. Where it makes a site's atoms differ, the largest is given. An NQR line leaves out the hyperfine field of that order, which would split it.", "The remaining notes are on the crystal's structure and ground state.", "In our tests on oxides, the gap in r²SCAN with a U missed measured ones by 0.5 eV on average, and was about as often too wide as too narrow.", "r²SCAN+U can choose the wrong magnetic order, or give one to a crystal that really has none."], "caution": "The crystal's structure or ground state is in some doubt; see the notes after the results.", "values": {"sites": {"Co": {"Vzz_1e21_V_per_m2": 9.23, "asymmetry": 0.0, "Vzz_axis": "along c", "isotope": "59Co", "quadrupole_coupling_size_MHz": 93.7, "highest_NQR_line_MHz": 20.1}, "Ti": {"Vzz_1e21_V_per_m2": 2.84, "asymmetry": 0.0, "isotope": "49Ti", "quadrupole_coupling_size_MHz": 17.0, "highest_NQR_line_MHz": 3.64}, "O": {"Vzz_1e21_V_per_m2": -2.73, "asymmetry": 0.78, "isotope": "17O", "quadrupole_coupling_size_MHz": 1.69, "highest_NQR_line_MHz": 0.464}}}, "structure": {"cell": {"a": 5.08, "c": 13.897}, "sites": [["Co", "6c", 0, 0, 0.1432], ["Ti", "6c", 0, 0, 0.3546], ["O", "18f", 0.0183, 0.3719, 0.9208]], "relaxed_in": "r²SCAN+U (U = 2.3 eV on Co and 1.4 eV on Ti)", "starting_structure": "a measured one from the Crystallography Open Database"}, "ground_state": {"method": "r²SCAN+U", "program": "dft", "energy_above_hull_meV_per_atom": 0, "magnetic_order": "antiferromagnetic"}, "notes_on_the_results": {"notes": ["By Löwdin's projections, Co's d orbitals hold 7.22 electrons, and dxy + dx²−y² − (dxz + dyz)/2 − dz² is +0.31, with z along the axis of Vzz. These counts move charge from anions to cations, so they compare only between sites with like neighbours, and to about 0.03 electron. A positive imbalance makes Vzz more positive, but uneven p orbitals, which aren't counted, often outweigh it.", "The remaining notes are on the crystal's structure and ground state.", "The electrons with a U may settle in several states, and this is the lowest that a search found in this cell."]}, "run_times": {"this_property": ["r²SCAN+U single point with electric field gradients (20 atoms, 256 k-points, spin-polarised): 10 s on 16 vCPUs (AMD EPYC).", "r²SCAN+U single point (20 atoms, 256 k-points, spin-polarised): 10 s on 16 vCPUs (AMD EPYC).", "Together these used 5.3 vCPU-minutes."]}}